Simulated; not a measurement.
{"formula": "GaN", "space_group": "P6_3mc", "property": "point defect", "of": {"defect": "O on N's site"}, "method": {"name": "r²SCAN supercell at one k-point, searched from several starting structures in PBEsol, corrected for its size, and set against HSE06's band edges, with the energies of the states that are stable or nearly so from a larger supercell of 140 atoms", "program": "VASP 6.6.1, with our DFT code for the band edges and the permittivity, and pydefect 0.10.1 for the correction", "known_error": "Twenty donors' levels were 0.15 eV from measured ones on average, but the seven deeper than 0.1 eV were 0.4 off and the worst 1.4; formation energies were 0.5 eV off for Schottky and Frenkel pairs, nearly all in halides, and a like calculation of neutral oxygen vacancies was 0.8 eV off; those tests had no larger supercell."}, "notes": ["Charges from +1 to −1 were calculated, in a supercell of 72 atoms whose images lie 9.5 Å apart. There, at one mean-value k-point, away from Γ, VASP relaxed ten defect structures with PBEsol, and then, with r²SCAN, the best at each charge that the defect held. A relaxation stops, often at its first step in the second functional, once it is predicted to gain under 4 meV more in the first or 8 meV in the second, and that gain is counted. One that runs out of steps may have up to 50 meV left. The size correction (after Kumagai and Oba) uses a static permittivity of 9.6 to 10.6 by axis.", "A DX centre isn't ruled out, since the search has missed that deep state of charge −1 in other such donors. Only the nearest neighbours are listed, so longer bonds may be left out. HSE06 often makes so wide a gap too narrow, by a few tenths of an eV or, in the widest, by over 2 eV, so levels may lie further from one edge or both than is given, and one just inside the true gap may be missed. The edges' error also passes into the formation energies of charged states, and of those with a shallow or localised carrier.", "The remaining notes are on the crystal's structure and ground state.", "The gap in r²SCAN is typically 20 to 30% too narrow, by our tests."], "caution": "Some of these results are doubtful; see the notes after them.", "structure": {"cell": {"a": 3.183, "c": 5.183}, "sites": [["Ga", "2b", "1/3", "2/3", 0], ["N", "2b", "1/3", "2/3", 0.3768]], "relaxed_in": "r²SCAN", "starting_structure": "a calculated one from the Materials Project"}, "values": {"host_band_gap_eV": 3.2, "stable_charges": [1, 0], "further_charges_may_be_stable": true, "transition_levels": [{"charges": "+1/0", "above_valence_band_eV": 3.17, "below_conduction_band_eV": 0.03, "kind": "shallow donor"}], "formation_energy_with_fermi_level_at_valence_band_top_eV": {"+1": -1.85, "0": 1.32}, "formation_energy_with_fermi_level_in_mid_gap_eV": -0.25, "growth_for_these_energies": {"favours_the_defect": "most", "chemical_potentials_from_elements_at_0_K_eV": {"O": -3.36, "N": -1.13}, "in_equilibrium_with": ["solid GaO from our own calculations"]}}, "measured": ["Measured on GaN (wurtzite, P63mc): defect level below the conduction band 32.3 meV (single crystal, for O, 4.2 K, neutral donor binding energy, O on N site, from hydrogenic fit to measured excitations, two-electron satellite magneto-luminescence).", "Measured on GaN (P63mc): defect level below the conduction band 0.0326 eV (for O, donor, tentative impurity identification, optical measurements).", "Measured on GaN (wurtzite, P63mc): defect level below the conduction band 0.03 eV (for O, donor, on N site).", "Measured on GaN (wurtzite, P63mc): defect level below the conduction band 0.0323 eV (for O, 4.2 K, neutral donor binding energy, two-electron satellite magneto-luminescence).", "Measured on GaN (P63mc): defect level below the conduction band 30 meV (for O, donor)."], "ground_state": {"method": "r²SCAN", "program": "our DFT code", "energy_above_hull_meV_per_atom": 0, "magnetic_order": "none"}, "notes_on_the_results": {"notes": ["Aligned by the mean electrostatic potential, HSE06's valence-band top lies 0.56 eV below r²SCAN's, and its conduction-band bottom 0.30 eV above r²SCAN's, whose gap is 2.34 eV with the supercell's settings. Unless it is said below, a deep level stays put while those edges move, so its depth changes by that edge's shift.", "With r²SCAN, VASP also relaxed the states that are stable or nearly so in a larger supercell, of 140 atoms whose images lie 12.2 Å apart, and corrected them likewise. That changed their energies by 0.00 eV at +1. The results include those changes, while the structures and any other state's energy are the first cell's. Counting from the valence-band top, the first cell alone gave (+1/0) shallow, about 0.027 eV from the conduction-band bottom by a hydrogen-like model.", "The level (+1/0) is shallow: no deeper state of its electron was found by a search that began in PBEsol, and a hydrogen-like model with a calculated band mass of 0.19 free-electron masses binds it by roughly 0.027 eV.", "At a charge of +1, it has 4 Ga at 2.02 Å, where N had 4 Ga at 1.95 Å.", "With the Fermi level at the valence-band top, the formation energy is 5.85 eV at a charge of −1. By these runs that charge is never stable, and in a larger cell the defect may not keep it.", "N₂ and O₂ are taken as no richer than at 1000 K and 1 bar, and all else is at 0 K. With the Fermi level less than 1.85 eV above the valence-band top its energy is below zero, so it would form until it had pushed the Fermi level back."]}, "run_times": {"this_property": ["Our DFT code, r²SCAN single point (4 atoms, 245 k-points): 5 s on 4 vCPUs (AMD EPYC).", "Our DFT code, HSE06 single point (4 atoms, 245 k-points): 9 s on 16 vCPUs (AMD EPYC).", "Our DFT code, r²SCAN single point with band energies (4 atoms, 486 k-points, bands at 4 k-points): 3 s on 4 vCPUs (AMD EPYC).", "Our DFT code, r²SCAN DFPT Γ-point phonons, permittivity and Born charges with their ground state (4 atoms, 486 k-points, 486-point k-mesh for the density and further k-points of its own for the field's response): 17 s on 4 vCPUs (AMD EPYC).", "pydefect, finite-size charge corrections, 10 runs: 1 to 3 s each on 4 vCPUs (AMD EPYC), summing to 21 s.", "Its runs, timed or not, include those on the perfect crystal, and any on an element, but not those behind its hull of competing phases."]}}